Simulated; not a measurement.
{"formula": "Pb2CuNpO6", "space_group": "C2/m", "property": "refractive index and optical absorption", "method": {"name": "r²SCAN by independent particles, moved to HSE06's gap, without excitons, local fields, phonons or spin–orbit coupling", "program": "dft", "known_error": "We have no test on magnets, and in our tests on 54 other crystals with direct gaps over 1.2 eV, it missed the refractive index measured below the gap by 3% on average."}, "notes": ["Spin–orbit coupling, which is left out, splits a partly filled f shell, and may change the gap and this spectrum markedly.", "The onsets share the error of HSE06's gap. We have no test on such magnets, and in our tests on four magnetic dioxides of actinides HSE06 missed the measured gap by 0.3 eV on average.", "The remaining notes are on the crystal's structure and ground state.", "r²SCAN binds monovalent Cu in oxides too weakly against divalent Cu and the metal, by about 0.1 eV for each Cu atom in our test against measurement. So it makes Cu₂O unstable against CuO and Cu, though the real one is stable.", "A partly filled 5f shell has several states in r²SCAN, and a calculation can end in one that is up to 0.1 eV per atom above the lowest, with another gap and another ranking of the magnetic orders.", "The ground state's moments on neptunium are the spins alone, without the orbital moments that spin–orbit coupling brings. The real moments on neptunium, and their order, may be quite different, or they may vanish.", "r²SCAN puts the filled 5f levels of neptunium too high and the empty ones too low, so the real gap may be much wider than r²SCAN's, as it was by 1.5 to 2 eV in our tests of three dioxides.", "r²SCAN can choose the wrong magnetic order, or give one to a crystal that really has none."], "caution": "Some of these results are doubtful; see the notes after them.", "structure": {"cell": {"a": 10.346, "b": 5.649, "c": 5.75, "beta": 122.03}, "sites": [["Pb", "4i", 0.2557, 0, 0.7939], ["Cu", "2a", 0, 0, 0], ["Np", "2d", 0, 0.5, 0.5], ["O", "4i", 0.2864, 0, 0.3684], ["O", "8j", 0.0526, 0.2406, 0.8153]], "relaxed_in": "r²SCAN", "starting_structure": "a calculated one from the Alexandria database"}, "values": {"refractive_index_at_long_wavelengths": 2.39, "electronic_permittivity": 5.7, "refractive_index_at_589_nm": 2.5, "refractive_index_at_589_nm_by_polarisation": {"perpendicular to the bc plane": 2.46, "along b": 2.49, "along c": 2.53}, "birefringence_at_long_wavelengths": 0.039, "birefringence_at_589_nm": 0.078, "abbe_number": 16, "onset_of_direct_absorption_at_1_per_μm_eV": 3.25, "onset_above_band_gap_eV": 0.37, "onset_of_direct_absorption_at_10_per_μm_eV": 3.76, "direct_absorption_at_589_nm_per_μm": 0, "efficiency_of_an_ideal_solar_cell_0.5_μm_thick_by_direct_absorption_percent": 2.2}, "ground_state": {"method": "r²SCAN", "program": "dft", "energy_above_hull_meV_per_atom": 52, "magnetic_order": "antiferromagnetic"}, "notes_on_the_results": {"notes": ["Every transition is moved up by 1.62 eV, which makes the least direct gap 3.01 eV, as in HSE06. The band gap in HSE06 is 2.88 eV, and without phonons nothing is absorbed between the two.", "The transition across r²SCAN's least direct gap is forbidden or nearly so: its Kane energy 2|p|²/m is under 0.01 eV. The first transition at that point whose mean Kane energy is 1 eV or more lies 2.97 eV higher.", "Some polarisation reaches 1 per μm at 3.23 eV, and at 3.59 eV all of them do, a spread of 0.36 eV. The first polarisation lies at 44° from c and the last perpendicular to the bc plane, 45° apart. In between, the strongest absorption falls back to 1.5 per μm, at 3.30 eV.", "Up to 10 eV, the mean ε₂, smoothed by 0.1 eV, has peaks of 5.5 at 4.9 eV, 6.1 at 6.1 eV and 7.0 at 7.7 eV.", "Sunlight (AM1.5G) offers 2.6 mA/cm² above the band gap of 2.88 eV, of which a film 500 nm thick on a mirror, with no reflection at its front, absorbs 0.9 by direct transitions. With only the radiative loss of a perfect absorber with that gap, a film's efficiency would be 2.2%. That is as uncertain as the absorption near the edge.", "The shift exceeds the gap that it corrects, so the strength of the absorption near the edge is uncertain. Where that absorption is strong, the index is uncertain too, even at long wavelengths. In a magnet one shift for all transitions is crude, and those within an ion's own shell, which colour many such crystals, are missing. With Pb and Np, spin–orbit coupling could lower the edge by anything from almost nothing to about 1.2 eV, and no value from this spectrum is corrected for that. If p, d or f levels of Pb and Np form a band edge, spin–orbit coupling mixes them, which can brighten a weak or forbidden transition, though not one that parity forbids, and can shrink the spread between polarisations. r²SCAN misplaces the f levels of Np, so the transitions from or to them are unreliable."]}, "run_times": {"this_property": ["HSE06 single point with band energies, 2 runs (20 atoms, 24 k-points, bands at 4 k-points, spin-polarised): 5.0 to 5.2 min each on 16 vCPUs (Intel Xeon).", "PBEsol+U single point, 2 runs (20 atoms, 8 k-points, spin-polarised): 18 to 19 s each on 4 vCPUs (Intel Xeon).", "PBEsol+U search for the lowest filling of the orbitals (20 atoms, 8 k-points, spin-polarised, light settings): 27 s on 4 vCPUs (Intel Xeon).", "r²SCAN single point with independent-particle optics, 2 runs (20 atoms, 150 k-points, spin-polarised): 83 s (1 k-point for the optics, 51 empty bands) and 14 min (85 empty bands, k·p interpolation between the k-points) on 16 vCPUs (Intel Xeon).", "Together these used 7.0 vCPU-hours."]}}